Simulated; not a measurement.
{"formula": "RbCuUSe3", "space_group": "Cmcm", "property": "effective masses", "method": {"name": "r²SCAN+rVV10 without spin–orbit coupling or phonons, as the bare bands' conductivity masses, averaged over each edge's carriers at 300 K", "program": "The DFT code and BoltzTraP2 26.3.1", "known_error": "We have no test on magnets or on bands as narrow as its holes', whose masses depend strongly on the functional, and whose real carriers often hop as small polarons."}, "notes": ["A carrier's mass is the harmonic mean over directions.", "The distance to the next band is the least at one k-point, among the states within 0.1 eV of the edge.", "A density-of-states mass is that of one band with both spins which would hold as many carriers.", "The moments are held in their order, which a real crystal may have lost at 300 K. Another order, even of nearly the same energy, can halve or double a heavy mass.", "Values are capped at 50 mₑ. A heavier mass is only rough, and the interpolation's noise can make it far too light.", "In reality an actinide's 5f bands are much changed by spin–orbit coupling and by correlation, which are left out, so the figures for any edge that is made of them are only a rough guide.", "Coordinates of k are in the reciprocal axes of the conventional cell.", "The remaining notes are on the crystal's structure and ground state.", "A partly filled 5f shell has several states in r²SCAN, and a calculation can end in one that is up to 0.1 eV per atom above the lowest, with another gap and another ranking of the magnetic orders.", "The ground state's moments on uranium are the spins alone, without the orbital moments that spin–orbit coupling brings. The real moments on uranium, and their order, may be quite different, or they may vanish.", "r²SCAN puts the filled 5f levels of uranium too high and the empty ones too low, so the real gap may be much wider than r²SCAN's.", "With spin–orbit coupling a gap in r²SCAN+rVV10 is usually too narrow, so it needn't be nearer the real one than the gap without.", "r²SCAN+rVV10 can choose the wrong magnetic order, or give one to a crystal that really has none."], "caution": "Some of these results are doubtful; see the notes after them.", "values": {"electron_mass_mₑ": 3.0, "electron_masses_by_direction_mₑ": {"along c": 1.2, "along a": 5.9, "along b": "over 50"}, "electron_density_of_states_mass_mₑ": 4.7, "effective_density_of_conduction_states_at_300_K_per_cm3": 2.5e+20, "conduction_bottom_at": "near k = (0.41, 0, 0)", "distance_to_the_next_conduction_band_of_its_spin_eV": 0.13, "distance_to_the_conduction_bottom_of_the_other_spin_eV": 0.99, "hole_mass_mₑ": 5.0, "hole_masses_by_direction_mₑ": {"along c": 2.8, "along a": 4.9, "along b": 30}, "hole_density_of_states_mass_mₑ": 3.6, "effective_density_of_valence_states_at_300_K_per_cm3": 1.7e+20, "valence_top_at": "Γ", "distance_to_the_next_valence_band_of_its_spin_eV": 0.01, "distance_to_the_valence_top_of_the_other_spin_eV": 0.58}, "structure": {"cell": {"a": 4.103, "b": 14.897, "c": 10.718}, "sites": [["Rb", "4c", 0, 0.2572, 0.25], ["Cu", "4c", 0, 0.5353, 0.25], ["U", "4a", 0, 0, 0], ["Se", "4c", 0, 0.9402, 0.25], ["Se", "8f", 0, 0.3745, 0.5621]], "relaxed_in": "r²SCAN+rVV10", "starting_structure": "a calculated one from the Open Quantum Materials Database"}, "ground_state": {"method": "r²SCAN+rVV10", "program": "dft", "energy_above_hull_meV_per_atom": 0, "magnetic_order": "ferromagnetic", "kind_of_order_is_decided_in_this_method": false}, "notes_on_the_results": {"notes": ["Spin–orbit coupling, which is left out, takes much of r²SCAN+rVV10's gap, so the real masses may be far from these, and even several times lighter.", "Electrons, whose edge lies at a point near k = (0.41, 0, 0): 1.18 mₑ along c, 5.93 along a and 530 along b, with a harmonic mean of 2.95. Their density-of-states mass, that of one band with both spins which would hold as many carriers as all their valleys do, is 4.67 mₑ. At the edge's own wavevector, the next band of its spin lies 0.24 eV higher. Among the states within 0.1 eV of the edge, that vertical distance falls to about 0.13 eV. The other spin's edge lies about 0.99 eV higher.", "The gap of these bands, 0.42 eV, is well under HSE06's, 2.09, so their edges may be other states than the real ones, or have other shapes.", "The remaining notes are on the crystal's structure and ground state.", "The magnetic order is undecided, since the lowest states are too close to rank with confidence."]}, "run_times": {"this_property": ["r²SCAN+rVV10 single point with band energies, 6 runs (12 atoms, 120 k-points, spin-polarised): from 29 s (bands at 2 k-points) to 93 s (bands at 320 k-points) on 16 vCPUs, summing to 6.4 min.", "BoltzTraP2, band interpolation and Boltzmann transport (12 atoms, 8 bands, 486 irreducible k-points): 6 s on 4 vCPUs (AMD EPYC).", "Together these used 1.7 vCPU-hours."]}}